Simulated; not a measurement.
{"formula": "C16H28N10O10Zn", "space_group": "P-1", "property": "refractive index and optical absorption", "method": {"name": "r²SCAN+rVV10 by independent particles, moved to HSE06's gap, without excitons, local fields, phonons or spin–orbit coupling", "program": "dft", "known_error": "In our tests on three crystals of molecules or rare-gas atoms the refractive index was 6 to 9% too high, partly because their relaxed cells are denser than the measured ones."}, "notes": ["Local fields, which are strong in a molecule or a molecular ion, would lower the index most along its bonds, and can halve the birefringence, though they hardly changed a carbonate's.", "The onsets rest on HSE06's gap, which is too narrow in such crystals, and leave out excitons, which lower a real edge and so take back much of that error, or reverse it. In our two tests, that gap lay 0.3 and 0.4 eV above the measured edge of absorption.", "Coordinates of k are in the reciprocal axes of the conventional cell.", "The remaining notes are on the crystal's structure and ground state.", "In a crystal of molecules, the gap in r²SCAN+rVV10 was typically 35 to 45% narrower than by G₀W₀ in our tests."], "structure": {"cell": {"a": 7.499, "b": 8.998, "c": 9.03, "alpha": 95.75, "beta": 107.03, "gamma": 96.01}, "sites": [["Zn", "1a", 0, 0, 0], ["C", "2i", 0.0737, 0.8569, 0.3089], ["C", "2i", 0.14, 0.7894, 0.5808], ["C", "2i", 0.2479, 0.0731, 0.3519], ["C", "2i", 0.255, 0.6633, 0.5968], ["C", "2i", 0.275, 0.0224, 0.4935], ["C", "2i", 0.4002, 0.6367, 0.7212], ["C", "2i", 0.4367, 0.3145, 0.8612], ["C", "2i", 0.4519, 0.6008, 0.2297], ["O", "2i", 0.0132, 0.5428, 0.8214], ["O", "2i", 0.1161, 0.2286, 0.0614], ["O", "2i", 0.248, 0.9584, 0.944], ["O", "2i", 0.3102, 0.3759, 0.898], ["O", "2i", 0.4808, 0.1879, 0.8933], ["N", "2i", 0.1219, 0.9688, 0.2373], ["N", "2i", 0.1634, 0.885, 0.4642], ["N", "2i", 0.211, 0.5398, 0.4867], ["N", "2i", 0.3191, 0.4389, 0.5363], ["N", "2i", 0.435, 0.4976, 0.6781], ["H", "2i", 0.0246, 0.2437, 0.7458], ["H", "2i", -0.0088, 0.7425, 0.5472], ["H", "2i", 0.05, 0.3065, 0.0995], ["H", "2i", 0.0544, 0.489, 0.2904], ["H", "2i", 0.1322, 0.5029, 0.844], ["H", "2i", 0.1863, 0.2779, 0.999], ["H", "2i", 0.1737, 0.8606, 0.6931], ["H", "2i", 0.3057, 0.178, 0.3254], ["H", "2i", 0.3285, 0.0481, 0.9339], ["H", "2i", 0.3305, 0.9017, 0.0154], ["H", "2i", 0.3612, 0.0689, 0.6105], ["H", "2i", 0.3244, 0.5348, 0.1479], ["H", "2i", 0.4109, 0.6801, 0.3086], ["H", "2i", 0.4753, 0.7021, 0.8331]], "relaxed_in": "r²SCAN+rVV10", "starting_structure": "a measured one from the Crystallography Open Database"}, "values": {"refractive_index_at_long_wavelengths": 1.65, "electronic_permittivity": 2.74, "refractive_index_at_589_nm": 1.68, "refractive_index_at_589_nm_by_polarisation": {"at 21° from a": 1.59, "at 50° from b": 1.7, "at 40° from b": 1.74}, "birefringence_at_long_wavelengths": 0.141, "birefringence_at_589_nm": 0.152, "abbe_number": 40, "onset_of_direct_absorption_at_1_per_μm_eV": 5.2, "onset_above_band_gap_eV": 0.19, "onset_of_direct_absorption_at_10_per_μm_eV": 5.82, "direct_absorption_at_589_nm_per_μm": 0, "efficiency_of_an_ideal_solar_cell_0.5_μm_thick_by_direct_absorption_percent": 0.0}, "ground_state": {"method": "r²SCAN+rVV10", "program": "dft", "energy_above_hull_meV_per_atom": 191, "magnetic_order": "none"}, "notes_on_the_results": {"notes": ["Every transition is moved up by 0.94 eV, which makes the least direct gap 5.01 eV, as in HSE06. That is also its band gap.", "The transition across r²SCAN+rVV10's least direct gap, at the zone-boundary point k = (0.5, 0, −0.5), is forbidden or nearly so: its Kane energy 2|p|²/m is under 0.01 eV. The first transition at that point whose mean Kane energy is 1 eV or more lies 0.99 eV higher.", "Some polarisation reaches 1 per μm at 5.02 eV, and at 5.84 eV all of them do, a spread of 0.82 eV. The first polarisation lies at 31° from b and the last at 24° from a, 54° apart. In between, the strongest absorption falls back to 0.01 per μm, at 5.44 eV.", "Up to 12 eV, the mean ε₂, smoothed by 0.1 eV, has peaks of 2.3 at 6.1 eV and 2.9 at 7.4 eV.", "The remaining notes are on the crystal's structure and ground state.", "Its volume ends 6% smaller than in the measured structure from which it began. The calculation leaves out thermal and zero-point expansion."]}, "run_times": {"this_property": ["HSE06 single point with band energies (65 atoms, 12 k-points, bands at 6 k-points): 22 s on 16 vCPUs (AMD EPYC).", "r²SCAN+rVV10 single point with independent-particle optics (65 atoms, 36 k-points, 254 bands, k·p interpolation between the k-points): 56 s on 16 vCPUs (Intel Xeon).", "r²SCAN+rVV10 single point with independent-particle optics (65 atoms, 36 k-points, 1 k-point for the optics, 95 empty bands): 53 s on 16 vCPUs (Intel Xeon).", "Together these used 35 vCPU-minutes."]}}